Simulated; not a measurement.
{"formula": "RbBiZnF6", "space_group": "P-31c", "property": "relaxed structure and formation energy", "method": {"name": "r²SCAN", "program": "dft", "known_error": "On oxides and halides in our tests, it missed measured formation enthalpies by 0.07 eV per atom and volumes by 1% on average. Its competing phases and elements may have used any of our builds. Put on one zero, their energies agreed within 0.13 meV per atom in nine of ten, but about one magnetic run in fifty ended in another state."}, "notes": ["A learned potential took the relaxation's first steps, and DFT finished it. No distortion of lower symmetry was looked for, except any that an order of spins or orbitals brings, so the crystal may be unstable against one.", "The values with spin–orbit coupling rest on a further run, with no atom moved. All the others leave it out. In our tests on four compounds of Pb, formation energies lay 0.12 eV per atom below measured enthalpies on average without the coupling, and 0.03 below with it.", "The hull is built from a list of measured and predicted phases of these elements, in the same method. Most of those were relaxed by a learned potential and then loosely by DFT, which in a few left the potential's cell as it was.", "Without spin–orbit coupling, which lowers free atoms of Tl, Pb, Bi and Po, the cohesive energy is too high.", "The formation energy is relative to bcc Rb, rhombohedral Bi, hcp Zn and F₂ molecules.", "Our list of phases has no other structure of this formula, so none was compared.", "Without spin–orbit coupling, the gap in r²SCAN of a compound of Pb, Bi or Po can be far wider than the real one, as it is in PbTe and Bi₂Te₃.", "With spin–orbit coupling a gap in r²SCAN is usually too narrow, so it needn't be nearer the real one than the gap without."], "structure": {"cell": {"a": 5.834, "c": 11.673}, "sites": [["Rb", "2b", 0, 0, 0], ["Bi", "2c", "1/3", "2/3", 0.25], ["Zn", "2d", "2/3", "1/3", 0.25], ["F", "12i", 0.029, 0.3936, 0.6519]], "relaxed_in": "r²SCAN", "before_relaxation": {"source": "a calculated one from the Alexandria database", "space_group": "P-31c", "cell": {"a": 5.933, "c": 11.624}, "sites": [["Rb", "2b", 0, 0, 0], ["Bi", "2c", "1/3", "2/3", 0.25], ["Zn", "2d", "2/3", "1/3", 0.25], ["F", "12i", 0.0256, 0.3945, 0.6502]]}}, "values": {"formation_energy_eV_per_atom": -2.648, "energy_above_hull_meV_per_atom": 82, "cohesive_energy_eV_per_atom": 3.73, "band_gap_eV": 4.98, "gap_is_direct": false, "least_direct_gap_eV": 5.23, "density_g_per_cm3": 4.57, "volume_Å3_per_atom": 19.11, "magnetic_order": "none", "formation_energy_with_spin_orbit_eV_per_atom": -2.583, "band_gap_with_spin_orbit_eV": 4.39, "least_direct_gap_with_spin_orbit_eV": 4.55, "dimensions_of_bonding": 3, "is_polar": false, "nearest_neighbours_Å": {"Zn–F": 2.04, "Bi–F": 2.27, "Rb–F": 2.84}, "neighbours": {"Rb": "6 F at 2.84 Å [RbF₆ octahedron, angles 85 to 95°]", "Bi": "6 F at 2.27 Å [BiF₆ octahedron, angles 73 to 97°]", "Zn": "6 F at 2.04 Å [ZnF₆ octahedron, angles 82 to 95°]", "F": "1 Zn at 2.04 Å, 1 Bi at 2.27 Å (Zn–F–Bi 103°) and 1 Rb at 2.84 Å"}, "shortest_distances_of_other_pairs_Å": {"Bi–Zn": 3.37}, "lowest_mixture_of_other_formulas": [{"formula": "RbBi3F10", "space_group": "Fm-3m", "share_of_atoms": 0.518, "formation_energy_eV_per_atom": -2.698, "structure_is_from": "the Materials Project"}, {"formula": "RbZnF3", "space_group": "Pm-3m", "share_of_atoms": 0.37, "formation_energy_eV_per_atom": -2.817, "structure_is_by_analogy": true}, {"formula": "ZnF2", "space_group": "P4_2/mnm", "share_of_atoms": 0.111, "formation_energy_eV_per_atom": -2.591, "structure_is_from": "the Materials Project"}], "energy_above_that_mixture_meV_per_atom": 82}, "notes_on_the_results": {"notes": ["Through its 6 F, Bi shares edges with 3 Zn. Through its 6 F, Zn shares edges with 3 Bi. That count leaves out Rb.", "No moments survive from a start with parallel spins.", "The band gap is indirect, from a point near k = (0.33, 0.33, 0.02) to Γ. The least direct gap lies at Γ. Here k is in the reciprocal axes of the conventional cell."]}, "run_times": {"relaxation_and_ground_state": ["The learned potential PET-MAD, first guess at the structure, which DFT may not use (18 atoms): 12 s on 4 vCPUs (Intel Xeon).", "r²SCAN single point, 3 runs (18 atoms): from 23 s (32 k-points, spin-polarised) to 27 s (150 k-points) on 4 vCPUs (Intel Xeon), summing to 75 s.", "r²SCAN relaxation (18 atoms, 32 k-points, 6 steps): 26 s on 4 vCPUs (Intel Xeon).", "r²SCAN single point with band energies (18 atoms, 32 k-points, bands at 39 k-points): 12 s on 16 vCPUs (Intel Xeon).", "r²SCAN single point with band energies (18 atoms, 32 k-points, bands at 22 k-points): 18 s on 4 vCPUs (Intel Xeon).", "r²SCAN+SOC single point with band energies, 2 runs (18 atoms, 32 k-points): 14 s (bands at 10 k-points) and 15 s (with a search for the band edges over many further k-points) on 16 vCPUs (Intel Xeon).", "Together these used 20 vCPU-minutes."]}}